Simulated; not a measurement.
{"subject": "A step of wet etching: the B–O bond of B(OH)₂–OSi(OH)₃, attacked in water by H₂PO₄⁻, with 3 further water molecules", "context": "The cluster is a free molecule that stands for one site of borosilicate glass, with no lattice to hold it. The etchant is met in hot phosphoric acid. Clusters and etchants are crossed systematically, so this needn't be a workable etch, and one step's rate isn't a film's etch rate.", "cluster_smiles": "O[Si](O)(O)[O:2][B:1](O)O", "etchant_smiles": "[O-:3]P(O)(O)=O", "numbered_atoms": "1 is the centre, 2 leaves it, and 3 or an atom like it attacks. Protons on N, O, S and halogens are free to move, so the names are of the starting forms.", "total_charge": -1, "method": {"search": "A learned potential (OrbMol-v2), with a correction for the solvent that we fitted to DFT, searched at random for the complexes, intermediates and saddles, with protons passing directly or by way of the other molecules. It kept only paths on which the named etchant breaks the named bond, though a water may bind the centre too, and which leave the cluster's other bonds whole. So an attack by another of the molecules, on another bond or on a capping group may be faster. Most of that search ran on a quicker network that we taught to copy the potential, which then refined the lowest. All structures are closed shells, so no path by way of radicals, or of the solid's own electrons and holes, was searched.", "structures_and_vibrations": "B3LYP-D4 in PySCF, in a C-PCM continuum of water with SMD's radii (but at least 2 Å for metals), then converged the lowest candidates, followed each saddle downhill to both its ends by relaxations in short steps, and gave the vibrations, by differences of its forces. Its basis is def2-SVP on H to F, and def2-TZVP on heavier atoms without the main groups' f functions, with diffuse functions on N, chalcogens and halogens. Every structure, vibration and energy here is from DFT or beyond. ", "energies": "Final energies are single points by PySCF, in the def2-TZVPD basis with density fitting, in SMD's continuum of water at 25 °C, with SMD18's radii for Br and I and at least 2 Å for each metal. Elements past Kr have def2's scalar-relativistic core potentials, and there is no other relativity, no spin–orbit coupling and no counterpoise correction. The second continuum is C-PCM, with 1.2 times the van der Waals radii (1.32 Å for H, and at least 2.4 Å for metals) and no surface tensions. The values in a vacuum are on the same structures. There most ions with two or more negative charges don't bind their last electrons, which only the basis holds in. CCSD(T) is a composite estimate of its basis limit in a vacuum, with ωB97M-V's solvation energy added: Hartree–Fock in quadruple zeta, MP2's correlation extrapolated from triple and quadruple zeta (both by PySCF), and Psi4's DLPNO-CCSD(T) less its local MP2 in triple zeta, with its normal cut-offs, but for a tight one on pairs and looser ones on triples. The bases are jun-cc-pV(n+d)Z for H, B to F and Al to Cl, cc-pwCVnZ for the d block, and aug-cc-pwCVnZ less its highest diffuse shell for the heavier p block, with core potentials from Cu on. The d block's outer cores and the heavier p block's d shells are correlated, and other cores are frozen. On 14 small reactions of ours, the local approximation was 0.014 eV (0.6% of their mean size) from canonical CCSD(T) on average, and at most 0.04 eV (3%), and bound every complex a little too weakly. ωB97M-V was repeated in def2-QZVPPD, as a check of the basis. Psi4 repeated ωB97M-V as a second code, with PCMSolver's IEF-PCM on the same spheres, in the median of five tilings. It began from PySCF's orbitals in a small basis, and took from PySCF SMD's surface tensions and any core potentials' integrals.", "charges_and_bond_orders": "Charges, Wiberg's bond orders (both in intrinsic atomic orbitals) and frontier levels are ωB97M-V's in SMD. Atoms are numbered by their lines in that point's own structure, and angles are in degrees.", "free_energies": "A free energy adds to each method's energy the zero-point and thermal terms of a rigid rotor and harmonic oscillator, with Grimme's free-rotor entropy for soft modes, at 1 mol/L. Each state is the lowest arrangement that was found for it, with no symmetry number or entropy of conformers, so values are for one bond. Changes of conformer and of hydrogen bonds, the moves of protons away from an intermediate's centre or within the reactants' and products' complexes, and a metal's uptake of water are all taken to be fast.", "barriers_and_rates": "The barrier is the largest rise in free energy along the path, from the separate reactants, their complex, or any intermediate that is reached before that rise's top. B3LYP-D4, with estimated thermal terms, judges which minima off the path are so reached. But where such a minimum seemed deep enough to raise the barrier, and its way in lay within about 30 kJ/mol of that top, ωB97M-V at 25 °C settles it for all methods. Every method's barrier is along the path that is lowest by ωB97M-V, which needn't be its own lowest. Rates are Eyring's, with no tunnelling or recrossing. The continuum is that of pure water at 25 °C at every temperature, which is a rough stand-in for a hot or concentrated bath, and its own entropy is counted in the energy. Bringing molecules together costs a gas's entropy here, so a barrier from the separate reactants probably grows too fast with temperature, by roughly 15 kJ/mol in 100 K, and these rates give no reliable activation energy."}, "known_errors": "These calculations missed their check against measurements, in every method. On 31 measured rates of molecules in water, ωB97M-V's barriers are 13 kJ/mol (17%) off on average, which is over a hundredfold in rate. It orders 49 of 53 clearly different pairs of molecules' rates rightly, but its differences are about as far off as the measured ones are large. Against 19 etch rates of Si, Ge and their compounds, each taken as one site's barrier, it's 27 kJ/mol (30%) off, and orders only 16 of 21 clear pairs rightly, so it doesn't predict selectivities. Its 22 activation energies are 30 kJ/mol (51%) too low on average. No molecule tested an oxidation, fluoride's attack on Si, or any bond of Si or Ge but Si–O, and nothing tested HfO₂, ZrO₂, a low-k film or any III–V compound but AlN. For four reactions of fluoroborates, ωB97M-V's barriers are 16 kJ/mol (17%) off on average. In our own tests, three new searches in place of the one, with an earlier and less thorough way of following them up, moved 102 barriers by 4 kJ/mol (6%) on average, 13 of them by over 10, and by at most 26. Converging and vibrating the structures again in a triple-zeta basis on every atom moved 21 smaller cases' barriers by 1.2 kJ/mol (1.4%) on average, and by at most 4. The forces leave out the grid's response. Adding it, on a finer grid, moved 34 structures' free energies by 0.3 kJ/mol on average (0.4% of a typical barrier), and by at most 3.", "separate_reactants": {"about": "The zero of every level is the cluster alone at 1 mol/L, and the etchant together with its waters at 1 mol/L, each in the continuum.", "cluster": {"centre": "B2", "centre's_charge": 0.99, "centre's_neighbours": [{"atoms": "B2–O4", "group": "O(Si), which leaves", "length_ang": 1.375, "bond_order": 0.94, "charge": -0.89, "hydrogen_bonds_accepted": 0}, {"atoms": "B2–O1", "group": "OH", "length_ang": 1.367, "bond_order": 1.01, "charge": -0.75, "hydrogen_bonds_accepted": 0, "angle_from_the_leaving_atom": 121}, {"atoms": "B2–O3", "group": "OH", "length_ang": 1.369, "bond_order": 1.0, "charge": -0.75, "hydrogen_bonds_accepted": 0, "angle_from_the_leaving_atom": 119}], "highest_filled_eV": -11.565, "lowest_empty_eV": 0.49}, "etchant_with_its_waters": {"molecules": "H₂PO₄⁻ + 3 H₂O", "highest_filled_eV": -10.132}}, "mechanism": "associative: the centre takes a new group, and the bond breaks afterwards", "lowest_path_found": [{"point": "the reactants' complex", "molecules": "BSiH₅O₆ + H₂PO₄⁻ + 3 H₂O", "free_energy_at_25_C_kJ_per_mol": {"ωB97M-V": -3.3, "PBE0-D3(BJ)": -12.5, "r²SCAN-D4": -15.1, "LC-ωPBE-D3(BJ)": -4.3, "ωB97M-V in C-PCM": -11.7}, "energy_without_thermal_terms_by_ωB97M-V_kJ_per_mol": -70.4, "centre": "B6", "centre's_charge": 0.96, "centre's_neighbours": [{"atoms": "B6–O5", "group": "O(Si), which leaves", "length_ang": 1.374, "bond_order": 0.95, "charge": -0.88, "hydrogen_bonds_accepted": 0}, {"atoms": "B6–O7", "group": "OH", "length_ang": 1.374, "bond_order": 1.0, "charge": -0.74, "hydrogen_bonds_accepted": 0, "angle_from_the_leaving_atom": 119}, {"atoms": "B6–O8", "group": "OH", "length_ang": 1.365, "bond_order": 1.02, "charge": -0.75, "hydrogen_bonds_accepted": 1, "angle_from_the_leaving_atom": 125}]}, {"point": "saddle 1", "what": "Between the two ends of its descents, B6–O12 forms.", "unstable_mode_per_cm": "211i", "that_mode_mostly_changes": ["B6–O12"], "free_energy_at_25_C_kJ_per_mol": {"ωB97M-V": 19.9, "PBE0-D3(BJ)": 18.9, "r²SCAN-D4": 12.9, "LC-ωPBE-D3(BJ)": 20.2, "ωB97M-V in C-PCM": 12.9}, "energy_without_thermal_terms_by_ωB97M-V_kJ_per_mol": -45.8, "centre": "B6", "centre's_charge": 0.9, "centre's_neighbours": [{"atoms": "B6–O5", "group": "O(Si), which leaves", "length_ang": 1.402, "bond_order": 0.89, "charge": -0.89, "hydrogen_bonds_accepted": 0}, {"atoms": "B6–O7", "group": "OH", "length_ang": 1.393, "bond_order": 0.94, "charge": -0.77, "hydrogen_bonds_accepted": 0, "angle_from_the_leaving_atom": 118}, {"atoms": "B6–O8", "group": "OH", "length_ang": 1.406, "bond_order": 0.9, "charge": -0.73, "hydrogen_bonds_accepted": 1, "angle_from_the_leaving_atom": 120}, {"atoms": "B6–O12", "group": "O(P)", "length_ang": 1.995, "bond_order": 0.29, "charge": -0.96, "hydrogen_bonds_accepted": 1, "angle_from_the_leaving_atom": 99}]}, {"point": "intermediate 1", "what": "an adduct", "molecules": "BSiH₇PO₁₀⁻ + 3 H₂O", "free_energy_at_25_C_kJ_per_mol": {"ωB97M-V": 8.0, "PBE0-D3(BJ)": 6.5, "r²SCAN-D4": 2.0, "LC-ωPBE-D3(BJ)": 4.7, "ωB97M-V in C-PCM": 4.2}, "energy_without_thermal_terms_by_ωB97M-V_kJ_per_mol": -59.8, "centre": "B6", "centre's_charge": 0.87, "centre's_neighbours": [{"atoms": "B6–O5", "group": "O(Si), which leaves", "length_ang": 1.459, "bond_order": 0.79, "charge": -0.91, "hydrogen_bonds_accepted": 0}, {"atoms": "B6–O7", "group": "OH", "length_ang": 1.437, "bond_order": 0.85, "charge": -0.81, "hydrogen_bonds_accepted": 0, "angle_from_the_leaving_atom": 113}, {"atoms": "B6–O8", "group": "OH", "length_ang": 1.455, "bond_order": 0.81, "charge": -0.76, "hydrogen_bonds_accepted": 1, "angle_from_the_leaving_atom": 113}, {"atoms": "B6–O12", "group": "O(P)", "length_ang": 1.581, "bond_order": 0.59, "charge": -0.88, "hydrogen_bonds_accepted": 1, "angle_from_the_leaving_atom": 106}]}, {"point": "saddle 2", "what": "Between the two ends of its descents, H27 moves from O15 to O5.", "unstable_mode_per_cm": "367i", "that_mode_mostly_changes": ["O15–H27", "O5–H27"], "free_energy_at_25_C_kJ_per_mol": {"ωB97M-V": 33.3, "PBE0-D3(BJ)": 27.3, "r²SCAN-D4": 21.5, "LC-ωPBE-D3(BJ)": 28.0, "ωB97M-V in C-PCM": 31.8}, "energy_without_thermal_terms_by_ωB97M-V_kJ_per_mol": -30.3, "note": "By ωB97M-V, with the thermal terms, it lies under a neighbouring minimum, and so is no barrier from that side.", "centre": "B6", "centre's_charge": 0.88, "centre's_neighbours": [{"atoms": "B6–O5", "group": "OH(Si), which leaves", "length_ang": 1.599, "bond_order": 0.55, "charge": -0.82, "hydrogen_bonds_accepted": 0}, {"atoms": "B6–O7", "group": "OH", "length_ang": 1.43, "bond_order": 0.86, "charge": -0.79, "hydrogen_bonds_accepted": 0, "angle_from_the_leaving_atom": 108}, {"atoms": "B6–O8", "group": "OH", "length_ang": 1.431, "bond_order": 0.87, "charge": -0.8, "hydrogen_bonds_accepted": 0, "angle_from_the_leaving_atom": 107}, {"atoms": "B6–O9", "group": "O(P)", "length_ang": 1.48, "bond_order": 0.74, "charge": -0.87, "hydrogen_bonds_accepted": 0, "angle_from_the_leaving_atom": 107}], "other_changing_bonds": [{"atoms": "O5–H27", "length_ang": 1.136, "bond_order": 0.48}, {"atoms": "O15–H27", "length_ang": 1.3, "bond_order": 0.34}]}, {"point": "intermediate 2", "what": "an adduct", "molecules": "BSiH₇PO₁₀⁻ + 3 H₂O", "free_energy_at_25_C_kJ_per_mol": {"ωB97M-V": 33.8, "PBE0-D3(BJ)": 31.9, "r²SCAN-D4": 26.1, "LC-ωPBE-D3(BJ)": 30.6, "ωB97M-V in C-PCM": 29.1}, "energy_without_thermal_terms_by_ωB97M-V_kJ_per_mol": -36.9, "centre": "B6", "centre's_charge": 0.89, "centre's_neighbours": [{"atoms": "B6–O5", "group": "OH(Si), which leaves", "length_ang": 1.646, "bond_order": 0.5, "charge": -0.78, "hydrogen_bonds_accepted": 0}, {"atoms": "B6–O7", "group": "OH", "length_ang": 1.417, "bond_order": 0.89, "charge": -0.79, "hydrogen_bonds_accepted": 0, "angle_from_the_leaving_atom": 107}, {"atoms": "B6–O8", "group": "OH", "length_ang": 1.434, "bond_order": 0.84, "charge": -0.76, "hydrogen_bonds_accepted": 1, "angle_from_the_leaving_atom": 106}, {"atoms": "B6–O9", "group": "O(P)", "length_ang": 1.46, "bond_order": 0.78, "charge": -0.86, "hydrogen_bonds_accepted": 0, "angle_from_the_leaving_atom": 105}]}, {"point": "saddle 3", "what": "Between the two ends of its descents, B6–O5 breaks.", "unstable_mode_per_cm": "160i", "that_mode_mostly_changes": ["O5–B6"], "free_energy_at_25_C_kJ_per_mol": {"ωB97M-V": 32.3, "PBE0-D3(BJ)": 33.4, "r²SCAN-D4": 26.9, "LC-ωPBE-D3(BJ)": 33.2, "ωB97M-V in C-PCM": 25.2}, "energy_without_thermal_terms_by_ωB97M-V_kJ_per_mol": -37.0, "note": "By ωB97M-V, with the thermal terms, it lies under a neighbouring minimum, and so is no barrier from that side.", "centre": "B6", "centre's_charge": 0.9, "centre's_neighbours": [{"atoms": "B6–O5", "group": "OH(Si), which leaves", "length_ang": 1.885, "bond_order": 0.33, "charge": -0.82, "hydrogen_bonds_accepted": 0}, {"atoms": "B6–O7", "group": "OH", "length_ang": 1.392, "bond_order": 0.95, "charge": -0.76, "hydrogen_bonds_accepted": 0, "angle_from_the_leaving_atom": 103}, {"atoms": "B6–O8", "group": "OH", "length_ang": 1.406, "bond_order": 0.9, "charge": -0.74, "hydrogen_bonds_accepted": 1, "angle_from_the_leaving_atom": 102}, {"atoms": "B6–O9", "group": "O(P)", "length_ang": 1.429, "bond_order": 0.83, "charge": -0.85, "hydrogen_bonds_accepted": 0, "angle_from_the_leaving_atom": 100}]}, {"point": "the products' complex", "molecules": "BH₃PO₆⁻ + SiH₄O₄ + 3 H₂O", "free_energy_at_25_C_kJ_per_mol": {"ωB97M-V": 6.7, "PBE0-D3(BJ)": -0.1, "r²SCAN-D4": -3.6, "LC-ωPBE-D3(BJ)": 8.2, "ωB97M-V in C-PCM": 0.9}, "energy_without_thermal_terms_by_ωB97M-V_kJ_per_mol": -63.5, "centre": "B6", "centre's_charge": 0.96, "centre's_neighbours": [{"atoms": "B6–O5", "group": "OH(Si), which leaves", "length_ang": 3.407, "bond_order": 0, "charge": -0.92, "hydrogen_bonds_accepted": 1}, {"atoms": "B6–O7", "group": "OH", "length_ang": 1.363, "bond_order": 1.04, "charge": -0.75, "hydrogen_bonds_accepted": 0}, {"atoms": "B6–O8", "group": "OH", "length_ang": 1.36, "bond_order": 1.04, "charge": -0.74, "hydrogen_bonds_accepted": 0}, {"atoms": "B6–O9", "group": "O(P)", "length_ang": 1.4, "bond_order": 0.88, "charge": -0.85, "hydrogen_bonds_accepted": 1}]}], "barrier": {"at_25_C_kJ_per_mol": {"ωB97M-V": 37.0, "PBE0-D3(BJ)": 45.9, "r²SCAN-D4": 42.1, "LC-ωPBE-D3(BJ)": 37.5, "ωB97M-V in C-PCM": 43.5}, "range_over_the_methods_kJ_per_mol": 8.9, "that_range_as_percent_of_ωB97M-V's_barrier": 24, "by_ωB97M-V_it_runs": "from the reactants' complex to intermediate 2", "its_parts_by_ωB97M-V_kJ_per_mol": {"energy_in_a_vacuum": 48.6, "the_continuum": -15.1, "zero_point_energy": 0.1, "thermal_enthalpy": -1.1, "minus_T_times_entropy": 4.6}, "the_same_rise_by_the_structures'_B3LYP-D4_kJ_per_mol": 42.0, "the_same_rise_in_repeats_kJ_per_mol": {"ωB97M-V/def2-QZVPPD": 38.4, "ωB97M-V by Psi4": 36.8}}, "rates": [{"celsius": 25, "barrier_by_ωB97M-V_kJ_per_mol": 37.0, "log10_of_the_rate_per_second_with_1_mol_per_L_of_etchant": {"ωB97M-V": 6.3, "PBE0-D3(BJ)": 4.7, "r²SCAN-D4": 5.4, "LC-ωPBE-D3(BJ)": 6.2, "ωB97M-V in C-PCM": 5.2}, "log10_of_the_dilute_rate_constant_from_the_separate_reactants_by_ωB97M-V_L_per_mol_s": 6.9}, {"celsius": 80, "barrier_by_ωB97M-V_kJ_per_mol": 45.3, "log10_of_the_rate_per_second_with_1_mol_per_L_of_etchant": {"ωB97M-V": 6.2, "PBE0-D3(BJ)": 6.0, "r²SCAN-D4": 6.6, "LC-ωPBE-D3(BJ)": 6.2, "ωB97M-V in C-PCM": 6.3}}, {"celsius": 160, "barrier_by_ωB97M-V_kJ_per_mol": 62.9, "log10_of_the_rate_per_second_with_1_mol_per_L_of_etchant": {"ωB97M-V": 5.4, "PBE0-D3(BJ)": 5.5, "r²SCAN-D4": 6.3, "LC-ωPBE-D3(BJ)": 5.5, "ωB97M-V in C-PCM": 5.6}}], "another_path": {"mechanism": "associative: the centre takes a new group, and the bond breaks afterwards", "points": ["the reactants' complex", "saddle 1", "intermediate 1", {"point": "saddle 4", "what": "Between the two ends of its descents, B6–O5 breaks and H29 moves from O13 to O5.", "unstable_mode_per_cm": "564i", "that_mode_mostly_changes": ["O13–H29", "O5–H29"], "free_energy_at_25_C_kJ_per_mol": {"ωB97M-V": 39.9, "PBE0-D3(BJ)": 35.7, "r²SCAN-D4": 30.7, "LC-ωPBE-D3(BJ)": 37.2, "ωB97M-V in C-PCM": 36.2}, "energy_without_thermal_terms_by_ωB97M-V_kJ_per_mol": -22.0, "centre": "B6", "centre's_charge": 0.88, "centre's_neighbours": [{"atoms": "B6–O5", "group": "OH(Si), which leaves", "length_ang": 1.635, "bond_order": 0.52, "charge": -0.83, "hydrogen_bonds_accepted": 0}, {"atoms": "B6–O7", "group": "OH", "length_ang": 1.414, "bond_order": 0.91, "charge": -0.81, "hydrogen_bonds_accepted": 0, "angle_from_the_leaving_atom": 108}, {"atoms": "B6–O8", "group": "OH", "length_ang": 1.423, "bond_order": 0.88, "charge": -0.79, "hydrogen_bonds_accepted": 0, "angle_from_the_leaving_atom": 109}, {"atoms": "B6–O9", "group": "O(P)", "length_ang": 1.497, "bond_order": 0.72, "charge": -0.89, "hydrogen_bonds_accepted": 0, "angle_from_the_leaving_atom": 102}], "other_changing_bonds": [{"atoms": "O5–H29", "length_ang": 1.143, "bond_order": 0.47}, {"atoms": "O13–H29", "length_ang": 1.286, "bond_order": 0.34}]}, "the products' complex"], "barrier_at_25_C_kJ_per_mol": {"ωB97M-V": 43.1, "PBE0-D3(BJ)": 48.2, "r²SCAN-D4": 45.9, "LC-ωPBE-D3(BJ)": 41.5, "ωB97M-V in C-PCM": 47.9}}, "other_minima": [{"point": "intermediate 3", "what": "an adduct", "molecules": "BSiH₇PO₁₀⁻ + 3 H₂O", "free_energy_at_25_C_kJ_per_mol": {"ωB97M-V": 11.4, "PBE0-D3(BJ)": 6.7, "r²SCAN-D4": 3.3, "LC-ωPBE-D3(BJ)": 6.1, "ωB97M-V in C-PCM": 9.6}, "energy_without_thermal_terms_by_ωB97M-V_kJ_per_mol": -58.4, "centre": "B6", "centre's_charge": 0.88, "centre's_neighbours": [{"atoms": "B6–O5", "group": "O(Si), which leaves", "length_ang": 1.439, "bond_order": 0.82, "charge": -0.9, "hydrogen_bonds_accepted": 0}, {"atoms": "B6–O7", "group": "OH", "length_ang": 1.432, "bond_order": 0.86, "charge": -0.8, "hydrogen_bonds_accepted": 0, "angle_from_the_leaving_atom": 111}, {"atoms": "B6–O8", "group": "OH₂", "length_ang": 1.566, "bond_order": 0.59, "charge": -0.62, "hydrogen_bonds_accepted": 0, "angle_from_the_leaving_atom": 105}, {"atoms": "B6–O12", "group": "O(P)", "length_ang": 1.481, "bond_order": 0.74, "charge": -0.88, "hydrogen_bonds_accepted": 0, "angle_from_the_leaving_atom": 114}]}], "net_reaction": {"about": "That bond's reaction with the neutral reagent, between separate molecules in the continuum with no explicit water, each at 1 mol/L but for water, which is pure. Against eight measured equilibria, ωB97M-V's net reactions are 28 kJ/mol (109%) too favourable for the four in which HF replaces a borate's OH, and 6 (47%) off on average for the rest.", "smiles": "O=P(O)(O)O + OB(O)O[Si](O)(O)O >> O=P(O)(O)OB(O)O + O[Si](O)(O)O", "free_energy_at_25_C_kJ_per_mol": {"ωB97M-V": 6.8, "PBE0-D3(BJ)": 7.2, "r²SCAN-D4": 7.4, "LC-ωPBE-D3(BJ)": 7.4, "CCSD(T)": 6.7, "ωB97M-V in C-PCM": 8.0}, "energy_without_thermal_terms_by_ωB97M-V_kJ_per_mol": 6.8}, "other_saddles_or_held_points": {"about": "These are the structures' own B3LYP-D4 energies, with no thermal terms, above the reactants' complex. None is on the paths above.", "list": [{"between": ["intermediate 3", "intermediate 1"], "is_a_saddle": true, "energy_kJ_per_mol": 30.6, "changing_bonds_ang": ["O–H 1.43", "O–H 1.30", "O–H 1.13", "O–H 1.07"]}]}, "starts_in_the_search": 10228, "series": ["B–OSi(OH)₃, with OH or F on the centre, in which what changes is the number of F groups on the centre", "B(OH)₂ bound to a bridge, in which what changes is the group that leaves", "B(OH)₂–OSi(OH)₃ with each etchant"], "structures_ang": {"the separate cluster": ["O 2.422 1.452 0.560", "B 1.533 0.458 0.258", "O 1.956 -0.838 0.142", "O 0.203 0.745 0.060", "Si -1.135 -0.137 -0.262", "O -1.400 -1.011 1.094", "O -0.992 -1.056 -1.603", "O -2.360 0.864 -0.652", "H 2.009 2.328 0.617", "H 2.907 -0.954 0.293", "H -2.158 -1.614 1.121", "H -0.351 -1.783 -1.606", "H -2.633 1.546 -0.021"], "the reactants' complex": ["O 0.314 1.986 -0.978", "Si 0.450 0.868 -2.145", "O 1.592 -0.262 -1.806", "O 0.878 1.691 -3.485", "O -0.978 0.113 -2.421", "B -1.928 -0.668 -1.808", "O -3.149 -0.841 -2.413", "O -1.757 -1.292 -0.606", "O 0.627 -1.016 3.021", "P 1.002 -0.349 1.636", "O 2.573 -0.231 1.828", "O 0.688 -1.279 0.474", "O 0.359 1.016 1.496", "O 3.833 0.538 -0.361", "O -2.392 0.675 1.480", "O -1.930 -0.993 3.582", "H 0.328 1.668 -0.029", "H 1.352 -0.805 -1.002", "H 0.900 1.228 -4.336", "H -3.225 -0.353 -3.246", "H -2.350 -1.852 3.418", "H -2.449 0.024 0.755", "H 3.070 0.083 1.010", "H 3.941 1.502 -0.395", "H 3.132 0.336 -1.022", "H -1.435 0.919 1.476", "H -0.845 -1.265 -0.207", "H -0.361 -1.037 3.238", "H -2.241 -0.404 2.844"], "saddle 1": ["O -0.463 -2.775 -2.711", "Si -0.121 -1.694 -1.527", "O 1.407 -1.189 -1.841", "O -0.214 -2.473 -0.100", "O -1.156 -0.444 -1.612", "B -1.637 0.592 -0.798", "O -1.849 1.841 -1.376", "O -2.557 0.306 0.226", "O -0.010 -0.869 1.978", "P 0.470 0.512 1.612", "O 2.048 0.627 1.732", "O 0.031 0.972 0.228", "O 0.041 1.587 2.699", "O 3.203 -1.241 0.276", "O -2.523 2.093 2.319", "O 1.662 1.472 -1.822", "H -1.280 -3.290 -2.638", "H 1.553 -0.208 -1.952", "H -0.141 -1.909 0.726", "H -1.281 1.983 -2.146", "H 1.123 1.441 -0.989", "H -0.937 1.821 2.637", "H 2.525 -0.092 1.207", "H 3.180 -2.098 0.728", "H 2.586 -1.337 -0.488", "H -3.098 1.770 3.030", "H -2.650 1.458 1.572", "H 2.551 1.739 -1.544", "H -2.464 -0.592 0.576"], "intermediate 1": ["O -0.466 -2.775 -2.739", "Si -0.104 -1.731 -1.524", "O 1.426 -1.217 -1.850", "O -0.116 -2.586 -0.128", "O -1.143 -0.497 -1.499", "B -1.426 0.631 -0.619", "O -1.755 1.832 -1.338", "O -2.515 0.369 0.309", "O -0.064 -0.892 1.955", "P 0.386 0.488 1.590", "O 1.948 0.661 1.611", "O -0.091 0.922 0.177", "O -0.048 1.587 2.629", "O 3.172 -1.202 0.280", "O -2.577 2.119 2.350", "O 1.685 1.469 -1.885", "H -1.288 -3.282 -2.671", "H 1.557 -0.242 -1.991", "H -0.100 -2.038 0.701", "H -1.080 2.034 -2.000", "H 1.155 1.494 -1.059", "H -1.038 1.826 2.596", "H 2.450 -0.076 1.118", "H 3.148 -2.047 0.755", "H 2.582 -1.328 -0.503", "H -3.130 1.777 3.070", "H -2.696 1.480 1.595", "H 2.578 1.738 -1.623", "H -2.449 -0.515 0.697"], "saddle 2": ["O -0.129 -0.381 2.776", "Si 0.865 0.475 1.820", "O 2.023 -0.393 1.079", "O 1.542 1.570 2.823", "O -0.077 1.204 0.647", "B 0.473 2.137 -0.529", "O 1.556 2.909 -0.005", "O -0.629 2.933 -0.978", "O 1.029 1.240 -1.566", "P 0.549 -0.159 -2.103", "O 1.168 -1.260 -1.270", "O 1.273 -0.269 -3.535", "O -0.947 -0.202 -2.271", "O -1.817 -2.022 1.457", "O -2.213 0.233 0.015", "O -0.295 -3.304 -0.324", "H -0.746 -1.041 2.366", "H 1.778 -0.769 0.184", "H 2.140 2.216 2.417", "H 1.231 3.662 0.508", "H -1.298 2.406 -1.438", "H 0.255 -2.564 -0.698", "H 0.917 0.341 -4.204", "H -2.453 -2.609 1.893", "H -2.255 -0.625 0.511", "H -1.894 -0.004 -0.904", "H -1.110 0.784 0.430", "H -1.279 -2.588 0.833", "H 0.343 -3.921 0.066"], "intermediate 2": ["O -0.318 0.154 3.092", "Si 0.061 0.713 1.622", "O -0.435 2.256 1.555", "O 1.633 0.498 1.285", "O -0.811 -0.114 0.428", "B -0.547 -1.550 -0.329", "O -1.796 -2.218 -0.386", "O 0.443 -2.240 0.446", "O -0.139 -1.189 -1.684", "P 0.843 -0.052 -2.184", "O 2.037 0.050 -1.272", "O 1.288 -0.582 -3.633", "O 0.075 1.220 -2.446", "O 0.341 3.343 -0.764", "O -0.022 -2.512 3.128", "O -2.303 1.196 -1.158", "H -0.203 -0.825 3.238", "H -0.160 2.746 0.729", "H 1.867 0.368 0.318", "H -2.031 -2.611 0.467", "H 1.343 -1.922 0.284", "H -1.528 1.305 -1.770", "H 1.838 -1.383 -3.606", "H 1.270 3.617 -0.732", "H 0.776 -2.833 3.575", "H 0.189 -2.547 2.161", "H -1.504 0.436 -0.106", "H 0.316 2.584 -1.403", "H -2.523 2.091 -0.856"], "saddle 3": ["O -0.351 0.215 3.138", "Si -0.003 0.768 1.650", "O -0.473 2.326 1.611", "O 1.580 0.566 1.322", "O -0.867 -0.070 0.493", "B -0.551 -1.690 -0.419", "O -1.793 -2.316 -0.361", "O 0.489 -2.257 0.338", "O -0.261 -1.182 -1.722", "P 0.829 -0.106 -2.159", "O 1.989 -0.149 -1.202", "O 1.274 -0.625 -3.611", "O 0.157 1.219 -2.396", "O 0.389 3.357 -0.724", "O 0.042 -2.464 3.063", "O -2.314 1.257 -1.228", "H -0.214 -0.762 3.257", "H -0.180 2.809 0.790", "H 1.814 0.357 0.376", "H -1.922 -2.803 0.465", "H 1.355 -1.883 0.106", "H -1.499 1.341 -1.782", "H 1.775 -1.458 -3.594", "H 1.320 3.619 -0.664", "H 0.842 -2.771 3.516", "H 0.258 -2.504 2.101", "H -1.524 0.460 -0.060", "H 0.376 2.586 -1.346", "H -2.532 2.162 -0.956"], "the products' complex": ["O -0.256 2.468 -3.056", "Si -0.412 1.328 -1.896", "O -1.452 0.187 -2.410", "O 1.056 0.656 -1.561", "O -0.944 2.132 -0.574", "B 1.155 1.477 2.028", "O 1.584 1.403 3.320", "O 0.848 2.688 1.490", "O 1.034 0.330 1.234", "P 0.837 -1.215 1.723", "O 1.858 -2.009 0.816", "O -0.589 -1.572 1.385", "O 1.279 -1.314 3.149", "O -1.381 -2.166 -1.110", "O -2.272 0.576 1.119", "O 1.306 -2.132 -1.738", "H 0.108 2.215 -3.917", "H -1.476 -0.690 -1.941", "H 1.243 0.560 -0.603", "H 1.680 0.459 3.579", "H 0.331 2.610 0.657", "H 1.634 -2.083 -0.172", "H -1.682 -0.206 1.264", "H -1.147 -1.997 -0.158", "H -2.138 -2.771 -1.110", "H -1.488 1.596 0.077", "H -2.365 0.987 1.992", "H 0.350 -2.355 -1.692", "H 1.300 -1.164 -1.898"], "saddle 4": ["O 0.553 -0.312 2.575", "Si -0.889 0.244 2.050", "O -1.419 1.416 3.045", "O -2.009 -0.932 1.923", "O -0.718 0.935 0.549", "B 0.506 1.908 0.073", "O -0.047 3.026 -0.594", "O 1.243 2.311 1.222", "O 1.311 1.000 -0.804", "P 0.845 -0.110 -1.815", "O 1.809 -1.343 -1.558", "O 0.995 0.303 -3.243", "O -0.595 -0.482 -1.388", "O -0.419 2.669 -3.372", "O 1.396 -2.323 0.903", "O -1.155 -2.728 0.058", "H 0.955 -1.056 2.059", "H -1.433 1.263 4.001", "H -1.815 -1.680 1.304", "H -0.239 2.873 -1.543", "H 1.643 1.558 1.679", "H 1.746 -1.724 -0.635", "H -1.638 -3.475 -0.325", "H -1.331 2.455 -3.622", "H 0.072 1.815 -3.452", "H 1.963 -3.039 1.228", "H 0.523 -2.731 0.687", "H -1.021 -2.068 -0.664", "H -0.831 0.228 -0.341"], "intermediate 3": ["O 0.705 2.165 -1.187", "Si 0.480 0.896 -2.179", "O 1.954 0.166 -2.339", "O 0.082 1.429 -3.678", "O -0.650 -0.125 -1.646", "B -0.719 -1.090 -0.581", "O -0.674 -2.428 -1.090", "O -2.124 -0.858 0.071", "O -0.100 -0.485 2.922", "P 0.580 0.038 1.686", "O 2.148 -0.096 1.925", "O 0.328 -0.914 0.452", "O 0.231 1.470 1.308", "O 3.660 0.402 -0.181", "O -2.366 1.674 0.639", "O -2.240 -1.974 2.410", "H 0.564 1.970 -0.214", "H 2.008 -0.687 -2.796", "H -0.787 1.837 -3.805", "H -0.545 -3.075 -0.383", "H -1.417 -1.485 2.700", "H -2.921 1.842 1.416", "H 2.717 0.130 1.126", "H 3.983 1.316 -0.196", "H 3.090 0.320 -0.981", "H -1.427 1.726 0.966", "H -2.310 0.119 0.276", "H -2.004 -2.914 2.417", "H -2.245 -1.369 0.942"]}, "run_times": ["search by a learned potential (OrbMol-v2) plus a model of solvation (29 atoms): 1,025 s on 32 vCPUs (AMD EPYC).", "convergence of saddles, with the descents to their ends, by B3LYP-D4 in C-PCM water, in PySCF, 6 runs (29 atoms): 380 to 1,180 s each on 16 vCPUs (AMD EPYC).", "relaxation of the lowest candidates by B3LYP-D4 in C-PCM water, in PySCF, 5 runs (29 atoms): 247 to 698 s each on 16 vCPUs (AMD EPYC, Intel Xeon).", "vibrations by B3LYP-D4 in C-PCM water, in PySCF, 9 runs (29 atoms): 667 to 1,128 s each on 32 vCPUs (AMD EPYC, Intel Xeon).", "def2-TZVPD single points in PySCF, in four functionals in SMD water, and in ωB97M-V also in C-PCM and a vacuum, 10 runs (29 atoms): 724 to 1,042 s each on 8 vCPUs (AMD EPYC).", "search by a learned potential (OrbMol-v2) plus a model of solvation, 3 runs (12 to 16 atoms): 113 to 438 s each on 16 vCPUs (AMD EPYC).", "relaxation of the lowest candidates by B3LYP-D4 in C-PCM water, in PySCF, 5 runs (8 to 16 atoms): 57 to 233 s each on 4 vCPUs (AMD EPYC).", "vibrations by B3LYP-D4 in C-PCM water, in PySCF, 2 runs (13 to 16 atoms): 165 to 207 s each on 16 vCPUs (AMD EPYC).", "search by a learned potential (OrbMol-v2) plus a model of solvation, 2 runs (8 to 9 atoms): 161 to 208 s each on 4 vCPUs (AMD EPYC).", "vibrations by B3LYP-D4 in C-PCM water, in PySCF, 3 runs (8 to 12 atoms): 62 to 234 s each on 4 vCPUs (AMD EPYC).", "ωB97M-V/def2-QZVPPD single point in SMD water, in PySCF, 9 runs (29 atoms): 190 to 415 s each on 32 vCPUs (AMD EPYC, Intel Xeon).", "def2-TZVPD single points in PySCF, in four functionals in SMD water, and in ωB97M-V also in C-PCM and a vacuum, 5 runs (8 to 16 atoms): 118 to 262 s each on 4 vCPUs (AMD EPYC, Intel Xeon).", "ωB97M-V/def2-QZVPPD single point in SMD water, in PySCF, 2 runs (13 to 16 atoms): 142 to 188 s each on 4 vCPUs (AMD EPYC)."]}